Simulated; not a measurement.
{"formula": "BaPtGeO6", "space_group": "P312", "property": "magnetic ground state among collinear orders", "method": {"name": "r²SCAN", "program": "dft", "known_error": "On insulators without a U in our tests, it told rightly whether a magnet has a net moment or is an antiferromagnet in 124 of 135, missed measured ordered moments by 0.4 μB on average, and gave an order to 9 of 22 that really have none. Its competing phases and elements may have used any of our builds. Put on one zero, their energies agreed within 0.13 meV per atom in nine of ten, but about one magnetic run in fifty ended in another state."}, "notes": ["The moments are spins alone, and a site's is that within a sphere whose radius is about 0.4 of its atom's shortest bond.", "The values with spin–orbit coupling rest on a further run, with no atom moved and the spins started along c. All the others leave it out.", "The magnetic orders were compared without spin–orbit coupling, which is strong on Pt, and can change which is lowest."], "caution": "Some of these results are doubtful; see the notes after them.", "values": {"magnetic_order": "antiferromagnetic", "kind_of_order_is_decided_in_this_method": true, "net_moment_μB_per_formula_unit": 0.0, "site_moments_μB": {"Pt": [0.55, -0.55], "O": [0.18, -0.18]}, "with_spin_orbit": {"sizes_of_spin_moments_μB": {"Pt": 0.51, "O": 0.18}}, "without_it_on_the_same_k_points": {"sizes_of_spin_moments_μB": {"Pt": 0.55, "O": 0.19}}, "list_of_orders": [{"order": "the ground state's order (spins opposed in none of the Pt–Pt pairs at 5.12 Å and all at 5.82 Å)", "energy_meV_per_magnetic_atom": -3.7}, {"order": "parallel spins", "energy_meV_per_magnetic_atom": 0}, {"order": "spins opposed in 2/3 of the Pt–Pt pairs at 5.12 Å and none at 5.82 Å", "energy_meV_per_magnetic_atom": 10.2}, {"order": "spins opposed in 2/3 of the Pt–Pt pairs at 5.12 Å and half at 5.82 Å", "energy_meV_per_magnetic_atom": 11.3}]}, "structure": {"cell": {"a": 5.116, "c": 5.823}, "sites": [["Ba", "1a", 0, 0, 0], ["Pt", "1d", "1/3", "2/3", 0.5], ["Ge", "1f", "2/3", "1/3", 0.5], ["O", "6l", 0.3864, 0.0074, 0.6849]], "relaxed_in": "r²SCAN", "starting_structure": "a calculated one from the Alexandria database"}, "ground_state": {"method": "r²SCAN", "program": "dft", "energy_above_hull_meV_per_atom": 101}, "notes_on_the_results": {"notes": ["By their coarse meshes of k-points, the list's energies can be several meV off.", "Spins are parallel out to 5.12 Å, and opposed in all of the Pt–Pt pairs at 5.82 Å and in all at 7.75 Å. The spins form alternating (001) layers, 5.8 Å apart.", "This is the lowest state found from six collinear starts. The list's distances and energies, per Pt, are from rougher runs with fewer k-points, on the structure relaxed from parallel spins. With the full k-points, and relaxed only where that promised a gain, this state lies 3.6 meV per Pt below parallel spins. Relaxing this order promised next to no gain, so its structure is the one to which the parallel start relaxed. The list leaves out further states, from +12.4 up.", "Without a U, the gap in r²SCAN of a compound with moments on an open d shell can be several times too narrow.", "By the formula's charges, its Pt has four 5d electrons, and in an octahedron spin–orbit coupling usually leaves such an ion with no moment (J = 0). So the real crystal may well have no moments on Pt, and no order of them. In our tests K₂OsBr₆ and Ba₂YIrO₆ kept their moments even with the coupling, though both are really non-magnetic (Warzanowski et al., doi:10.1103/PhysRevB.108.125120, 2023; and Hammerath et al., arXiv:1707.06027, 2017)."]}}